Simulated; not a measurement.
{"formula": "Nb2O3", "space_group": "C2/c", "property": "orbital make-up of the electronic states", "method": {"name": "r²SCAN, with Löwdin's projections of the states", "program": "our DFT code", "known_error": "In our tests on 61 crystals, our DFT code and VASP agreed within 0.05 eV on a centre and 1 point on a share nine times in ten, but another choice of orbitals often changes a share by 10 to 60% of itself, and typically moves a centre by 0.1 eV, or by 0.3 for an early metal's d and 0.7 for a metal's p."}, "notes": ["Our DFT code projects the states on free atoms' orbitals, made orthogonal by Löwdin's method, and our own script averages over energy, so counts and shares are approximate.", "A shell's centre is the mean energy of the middle 80% of its filled states, over all its element's atoms, and its marks are the means around their 10% and 90% points. Its count includes its share of the bonds, so a formally empty shell has one too.", "What a shell has below the lowest energy that is counted, as in the 2s bands of N, O and F, is left out, so its count can be short.", "Energies are from the Fermi level, and states are counted down to −12 eV. A shell may have gaps between its marks, so its centre is a mean and needn't be a level. Weight in a distant band can pull a mark far out, and the centre too.", "Densities of states are of both spins, and are converged to about 5%, except beside narrow peaks and in dips. Those at the Fermi level are averaged over about 0.1 eV, so beside a steep edge they take in its tail.", "The rest of the states lies in shells that aren't named, such as most elements' outer s, or in no orbital, as between the atoms. Most metals' empty p shells aren't projected on, so their neighbours' counts and shares take in part of that weight."], "caution": "The crystal's structure or ground state is in some doubt; see the notes after the results.", "structure": {"cell": {"a": 9.343, "b": 5.236, "c": 5.179, "beta": 116.91}, "sites": [["Nb", "8f", 0.0833, 0.2096, 0.032], ["O", "4e", 0, 0.4497, 0.25], ["O", "8f", 0.1802, 0.1351, 0.74]], "relaxed_in": "r²SCAN", "starting_structure": "a calculated one from the Alexandria database"}, "values": {"filled_shells": {"Nb 4d": {"electrons_per_atom": 3.2, "centre_eV": -3.82, "lower_mark_eV": -7.7, "upper_mark_eV": -0.5}, "O 2p": {"electrons_per_atom": 4.9, "centre_eV": -5.8, "lower_mark_eV": -7.7, "upper_mark_eV": -3.9}}, "states_at_the_fermi_level_per_eV_per_atom": 0.22, "mean_states_per_eV_per_atom_in_ranges_from_the_fermi_level": {"−1.5 to 0 eV": 0.41, "−0.3 to 0 eV": 0.33, "0 to 0.3 eV": 0.17, "0 to 1.5 eV": 0.15}, "shares_at_the_fermi_level_percent": {"Nb 4d": 77, "O 2p": 19, "the rest": 5}, "states_at_the_fermi_level_per_eV_per_atom_of_its_element": {"Nb 4d": 0.42, "O 2p": 0.068}}, "ground_state": {"method": "r²SCAN", "program": "our DFT code", "energy_above_hull_meV_per_atom": 39, "magnetic_order": "none"}, "notes_on_the_results": {"notes": ["Within 1.5 eV of the Fermi level the density of states, per eV and atom and averaged over about 0.1 eV, is highest (0.67) at −1.20 eV. It stays above half of that from −1.68 to −0.93 eV. Within 1.5 eV of the Fermi level it is lowest (0.13) at +0.70 eV.", "The remaining notes are on the crystal's structure and ground state.", "The crystal lies 39 meV per atom above another structure of this formula, one built by analogy with a form of TiNb₃O₆, in space group R-3."]}, "run_times": {"this_property": ["Our DFT code, r²SCAN single point with density of states (10 atoms, 648 k-points, 3,584-point k-mesh for the density of states): 34 s on 16 vCPUs (AMD EPYC)."]}}